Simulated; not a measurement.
{"formula": "Sn2P2O7", "space_group": "P-1", "property": "band gap", "method": {"name": "HSE06, without phonons or spin–orbit coupling, but for the values that name the coupling", "program": "dft"}, "notes": ["HSE06's band edges were sought on its k-mesh, at points where the ground state's bands lie at or near their edges, and where its own levels pointed to a narrower gap. So a place that symmetry doesn't fix is usually taken from those bands, and is only rough.", "The change that spin–orbit coupling makes to the gap is from HSE06 made self-consistent with it.", "Coordinates of k are in the reciprocal axes of the conventional cell."], "structure": {"cell": {"a": 5.32, "b": 11.554, "c": 11.699, "alpha": 99.82, "beta": 98.19, "gamma": 97.97}, "sites": [["Sn", "2i", 0.1549, 0.341, 0.4662], ["Sn", "2i", 0.2294, 0.8631, 0.9698], ["Sn", "2i", 0.2854, 0.0053, 0.6444], ["Sn", "2i", 0.3113, 0.5584, 0.1297], ["P", "2i", 0.1824, 0.2161, 0.8473], ["P", "2i", 0.1961, 0.7642, 0.3496], ["P", "2i", 0.2974, 0.62, 0.7626], ["P", "2i", 0.303, 0.1727, 0.2395], ["O", "2i", 0.0345, 0.7678, 0.0833], ["O", "2i", 0.0937, 0.2531, 0.7226], ["O", "2i", 0.1344, 0.5979, 0.6403], ["O", "2i", 0.1349, 0.1791, 0.3353], ["O", "2i", 0.1514, 0.1249, 0.1167], ["O", "2i", 0.1534, 0.7593, 0.4752], ["O", "2i", 0.1817, 0.6939, 0.8545], ["O", "2i", 0.2295, 0.0882, 0.8171], ["O", "2i", 0.3335, 0.8847, 0.3389], ["O", "2i", 0.3196, 0.6602, 0.2996], ["O", "2i", 0.3533, 0.5035, 0.7947], ["O", "2i", 0.429, 0.3009, 0.9056], ["O", "2i", 0.4217, 0.3105, 0.2458], ["O", "2i", 0.4695, 0.8913, 0.7382]], "relaxed_in": "r²SCAN", "starting_structure": "a measured one from the Crystallography Open Database"}, "values": {"band_gap_eV": 4.44, "gap_type": "indirect", "valence_top_at": "near k = (0.26, 0.28, −0.56)", "conduction_bottom_at": "zone-boundary point k = (−0.5, 0.5, 0.5)", "least_direct_gap_eV": 4.5, "least_direct_gap_at": "zone-boundary point k = (−0.5, 0.5, 0.5)", "band_gap_with_spin_orbit_eV": 4.43, "least_direct_gap_with_spin_orbit_eV": 4.48}, "ground_state": {"method": "r²SCAN", "program": "dft", "energy_above_hull_meV_per_atom": 0, "band_gap_eV": 3.78, "band_gap_with_spin_orbit_eV": 3.76, "magnetic_order": "none"}, "notes_on_the_results": {"on_the_method": {"known_error": "In our tests on crystals other than halides to which it gave 4 to 6 eV, HSE06 missed 14 measured band gaps by 0.4 eV on average, nearly always too narrow, and 28 edges of absorption by as much, either way."}}, "run_times": {"this_property": ["HSE06 single point with band energies (44 atoms, 12 k-points, bands at 6 k-points): 51 s on 32 vCPUs (AMD EPYC).", "HSE06 single point with band energies (44 atoms, 6 k-points, bands at 2 k-points): 44 s on 16 vCPUs (AMD EPYC).", "HSE06+SOC single point with band energies (44 atoms, 6 k-points, bands at 2 k-points): 5.7 min on 32 vCPUs (Intel Xeon).", "Together these used 3.7 vCPU-hours."]}}